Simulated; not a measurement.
{"material": "amorphous Hf₀.₇La₀.₃O₁.₅₉N₀.₁₈ on 4H-SiC", "family": "amorphous insulators on GaN and silicon carbide", "design": {"channel": "4H-SiC", "host": "Hf", "guest": "La", "share": 0.3, "nitrogen": 0.1}, "what": "one cell of amorphous Hf₀.₇La₀.₃O₁.₅₉N₀.₁₈", "formula": "Hf24La10N6O54", "method": "Quenched from the melt with the learned potential PET-MAD, which also gave the vibrations, and relaxed with its cell in r²SCAN (our DFT code). The gap with vibrations is from one snapshot, so its difference from the gap at rest is noisy. A gap is at Γ. It passes over one filled level for every 20 anions, and up to as many empty ones that are spread over fewer than ten atoms. The optical permittivity is from r²SCAN in VASP.", "check_against_measurements": {"summary": "Barriers for holes were compared with 18 photoemission values from three groups, mostly of simple oxides on GaN. A change of insulator within one group's values was 0.63 eV off, against 1.03 eV for predicting no change, but among the metal oxides alone it was hardly better than predicting no change. Barriers for electrons failed the same check (1.6 eV off, no better than no change), and oxynitrides, the interface's own dipole and the other properties are unchecked.", "properties": {"barrier for holes": {"bar": "missed, with an error in a change of 0.63 eV, where 0.5 was allowed and predicting no change gives 1.03", "least_change_taken_as_resolved": "0.65 eV"}}, "failed": {"barrier for electrons": "an error in a change of 1.63 eV, against a bar of 0.50 and 1.60 for predicting no change"}}, "known_limit": "Against 12 measured cases on GaN and SiC, ten of this method's conduction edges were within about 0.8 eV, as often high as low. MgO's was about 3 eV too low, and that of an oxide of Al and Ti 1.5 eV too high. So a change in the barrier for electrons between insulators was no better than predicting none.", "caveats": ["By our own rule, a cell is partly crystallised if its cations' strongest Bragg peak is over half a perfect crystal's. Glassy ones have 0.15 to 0.4 of it, and some lie between.", "The hybrid's gaps of these glasses can miss those of real films by about 2 eV either way. Silica's is 9.9 eV against a measured 8.9 (Afanas'ev and Stesmans, 2000), and MgO's barriers on GaN are 2.3 eV for holes and 0.1 for electrons, against a measured 1.2 and 2.8 (Supardan and colleagues, 2019)."], "quench_ps": 13.8, "partly_crystallised": false, "density_g_cm3": 8.14, "optical_permittivity_zz": 4.345, "gap_ev": {"r2scan": 3.868, "hse06": 4.786, "dielectric_dependent_pbe0": 5.367, "dielectric_dependent_pbe0_with_vibrations": 4.674}, "cations": {"Hf": {"anions_around": 6.042, "median_bond_angstrom": 2.107}, "La": {"anions_around": 6.7, "median_bond_angstrom": 2.491}}, "largest_force_left_ev_angstrom": 0.053, "structure_from_learned_potential": {"lattice_angstrom": [[11.072, 0.0, 0.0], [0.0, 11.072, 0.0], [0.0, 0.0, 11.072]], "sites_fractional": [["N", 0.3856, 0.8903, 0.3625], ["Hf", 0.3131, 0.9203, 0.023], ["O", 0.9693, 0.5938, 0.7499], ["O", 0.8347, 0.4235, 0.5754], ["Hf", 0.1285, 0.557, 0.6643], ["Hf", 0.5956, 0.0318, 0.5834], ["N", 0.8304, 0.9146, 0.2305], ["N", 0.7465, 0.1344, 0.6513], ["O", 0.9, 0.9453, 0.5307], ["O", 0.2072, 0.1939, 0.8732], ["Hf", 0.8595, 0.8297, 0.3884], ["O", 0.1876, 0.5483, 0.8467], ["La", 0.8367, 0.3329, 0.0291], ["O", 0.5752, 0.0779, 0.4059], ["La", 0.4597, 0.4352, 0.2905], ["Hf", 0.9704, 0.6105, 0.1072], ["Hf", 0.4702, 0.4835, 0.5964], ["O", 0.4109, 0.3624, 0.4778], ["Hf", 0.9454, 0.1525, 0.2757], ["N", 0.9943, 0.7628, 0.0113], ["La", 0.251, 0.0699, 0.3383], ["Hf", 0.0403, 0.0856, 0.8919], ["O", 0.2696, 0.7457, 0.952], ["O", 0.0885, 0.4975, 0.4939], ["O", 0.9984, 0.4917, 0.2654], ["O", 0.2967, 0.0715, 0.1191], ["O", 0.4626, 0.6781, 0.5851], ["O", 0.6628, 0.3743, 0.2388], ["O", 0.0552, 0.0043, 0.3069], ["O", 0.5865, 0.038, 0.1712], ["Hf", 0.0161, 0.8876, 0.1601], ["O", 0.6706, 0.869, 0.4486], ["N", 0.2734, 0.6691, 0.4008], ["O", 0.9797, 0.2594, 0.8848], ["O", 0.4724, 0.2437, 0.2157], ["O", 0.2441, 0.3662, 0.313], ["O", 0.9771, 0.7273, 0.26], ["O", 0.4777, 0.598, 0.9128], ["La", 0.3051, 0.0719, 0.71], ["Hf", 0.1327, 0.3954, 0.1723], ["Hf", 0.3306, 0.7375, 0.2384], ["Hf", 0.2243, 0.3482, 0.4946], ["O", 0.2644, 0.3918, 0.0235], ["O", 0.0286, 0.4628, 0.0122], ["O", 0.6817, 0.643, 0.6644], ["La", 0.6129, 0.6603, 0.0866], ["O", 0.2151, 0.9434, 0.5399], ["Hf", 0.6276, 0.6889, 0.4833], ["La", 0.4226, 0.1977, 0.0186], ["O", 0.7928, 0.6612, 0.4172], ["O", 0.4461, 0.9175, 0.6276], ["O", 0.4491, 0.8372, 0.1245], ["O", 0.1023, 0.3669, 0.6943], ["O", 0.7888, 0.1679, 0.1553], ["O", 0.6766, 0.9029, 0.6967], ["Hf", 0.097, 0.763, 0.8652], ["Hf", 0.8078, 0.5245, 0.7137], ["O", 0.8579, 0.048, 0.8713], ["N", 0.0217, 0.26, 0.1567], ["O", 0.2917, 0.4814, 0.6247], ["Hf", 0.6457, 0.1892, 0.2694], ["O", 0.1634, 0.9376, 0.8866], ["O", 0.5584, 0.7167, 0.3043], ["O", 0.1797, 0.7405, 0.6733], ["O", 0.6277, 0.2044, 0.9364], ["Hf", 0.1281, 0.361, 0.8775], ["La", 0.9421, 0.2369, 0.5885], ["O", 0.4158, 0.9998, 0.9014], ["O", 0.6579, 0.8015, 0.9541], ["O", 0.2628, 0.1819, 0.5363], ["O", 0.9913, 0.031, 0.058], ["O", 0.2023, 0.8515, 0.1754], ["La", 0.7471, 0.986, 0.0396], ["O", 0.5936, 0.5105, 0.4556], ["Hf", 0.319, 0.5742, 0.9842], ["O", 0.1735, 0.6023, 0.1729], ["La", 0.5338, 0.7803, 0.7907], ["O", 0.0327, 0.0603, 0.699], ["O", 0.0232, 0.7514, 0.4771], ["O", 0.0545, 0.2334, 0.4179], ["O", 0.506, 0.1484, 0.6892], ["Hf", 0.3348, 0.8038, 0.5169], ["Hf", 0.0999, 0.6244, 0.3618], ["La", 0.8074, 0.4492, 0.3655], ["Hf", 0.8356, 0.9796, 0.7106], ["O", 0.7704, 0.3895, 0.8243], ["Hf", 0.647, 0.2506, 0.7669], ["O", 0.8015, 0.5529, 0.1001], ["O", 0.5489, 0.3947, 0.7219], ["O", 0.9684, 0.8409, 0.7532], ["O", 0.4089, 0.59, 0.1462], ["Hf", 0.0598, 0.8789, 0.5998], ["O", 0.8068, 0.2252, 0.3815], ["Hf", 0.5543, 0.9105, 0.2979]]}, "structure_after_r2scan": {"lattice_angstrom": [[10.826, 0.092, -0.117], [0.092, 11.319, -0.331], [-0.117, -0.331, 11.034]], "sites_fractional": [["N", 0.3816, 0.9094, 0.3544], ["Hf", 0.3247, 0.9191, 0.0252], ["O", 0.9427, 0.5834, 0.7433], ["O", 0.845, 0.41, 0.5686], ["Hf", 0.1092, 0.5589, 0.6737], ["Hf", 0.6062, 0.0301, 0.5871], ["N", 0.7368, 0.8555, 0.2209], ["N", 0.7568, 0.1436, 0.6565], ["O", 0.8776, 0.9254, 0.5479], ["O", 0.2198, 0.1946, 0.8848], ["Hf", 0.8483, 0.833, 0.3822], ["O", 0.1689, 0.546, 0.8549], ["La", 0.8226, 0.3282, 0.0242], ["O", 0.5869, 0.0832, 0.4065], ["La", 0.4591, 0.4488, 0.2948], ["Hf", 0.9754, 0.5964, 0.0998], ["Hf", 0.4746, 0.5196, 0.6263], ["O", 0.4169, 0.3988, 0.489], ["Hf", 0.9539, 0.1338, 0.2561], ["N", 0.9893, 0.7479, 0.0125], ["La", 0.2959, 0.1139, 0.333], ["Hf", 0.0557, 0.1117, 0.967], ["O", 0.2863, 0.7468, 0.9411], ["O", 0.0955, 0.5024, 0.4931], ["O", 0.0021, 0.4779, 0.2576], ["O", 0.2886, 0.0742, 0.1141], ["O", 0.456, 0.6972, 0.5795], ["O", 0.6604, 0.3674, 0.2385], ["O", 0.969, 0.9583, 0.3169], ["O", 0.5748, 0.0511, 0.1653], ["Hf", 0.0323, 0.8592, 0.1625], ["O", 0.6569, 0.8716, 0.4602], ["N", 0.275, 0.681, 0.3904], ["O", 0.9872, 0.2542, 0.8804], ["O", 0.4569, 0.2437, 0.2386], ["O", 0.2424, 0.3691, 0.3188], ["O", 0.9708, 0.7192, 0.253], ["O", 0.4543, 0.575, 0.8258], ["La", 0.2989, 0.0822, 0.7043], ["Hf", 0.1406, 0.3863, 0.1645], ["Hf", 0.3412, 0.7305, 0.2304], ["Hf", 0.2404, 0.3682, 0.5111], ["O", 0.2755, 0.3965, 0.0169], ["O", 0.0293, 0.4441, 0.0126], ["O", 0.6633, 0.6391, 0.663], ["La", 0.6417, 0.6809, 0.1129], ["O", 0.209, 0.937, 0.5586], ["Hf", 0.6234, 0.6907, 0.4792], ["La", 0.424, 0.1959, 0.0205], ["O", 0.7918, 0.664, 0.4114], ["O", 0.4503, 0.9332, 0.6249], ["O", 0.4597, 0.8402, 0.1288], ["O", 0.1106, 0.3607, 0.6842], ["O", 0.7866, 0.1604, 0.1508], ["O", 0.6823, 0.9285, 0.7247], ["Hf", 0.0962, 0.7786, 0.8719], ["Hf", 0.7827, 0.5055, 0.706], ["O", 0.8765, 0.0639, 0.9052], ["N", 0.0507, 0.2308, 0.1266], ["O", 0.2915, 0.4964, 0.6461], ["Hf", 0.6469, 0.1913, 0.2724], ["O", 0.1532, 0.9444, 0.9227], ["O", 0.5291, 0.7102, 0.314], ["O", 0.1558, 0.7328, 0.6917], ["O", 0.6194, 0.2317, 0.9364], ["Hf", 0.1297, 0.3565, 0.8697], ["La", 0.9531, 0.2188, 0.5678], ["O", 0.4235, 0.9922, 0.9025], ["O", 0.655, 0.7926, 0.9532], ["O", 0.2777, 0.2003, 0.5391], ["O", 0.9791, 0.0118, 0.0998], ["O", 0.2113, 0.8492, 0.1673], ["La", 0.7359, 0.9733, 0.0372], ["O", 0.6008, 0.5174, 0.451], ["Hf", 0.3311, 0.5721, 0.9514], ["O", 0.1739, 0.5961, 0.1735], ["La", 0.533, 0.7973, 0.7864], ["O", 0.0295, 0.0566, 0.6827], ["O", 0.021, 0.7495, 0.471], ["O", 0.0761, 0.1838, 0.3872], ["O", 0.5069, 0.1576, 0.6885], ["Hf", 0.3407, 0.826, 0.5001], ["Hf", 0.1029, 0.622, 0.3613], ["La", 0.8099, 0.4522, 0.3691], ["Hf", 0.8515, 0.0029, 0.7352], ["O", 0.7771, 0.3884, 0.8329], ["Hf", 0.6476, 0.258, 0.7605], ["O", 0.8033, 0.5388, 0.1005], ["O", 0.6008, 0.4058, 0.6804], ["O", 0.9639, 0.8519, 0.7678], ["O", 0.4255, 0.5936, 0.1151], ["Hf", 0.0489, 0.8711, 0.6057], ["O", 0.8229, 0.2197, 0.3724], ["Hf", 0.5636, 0.9184, 0.2908]]}, "run_times": ["r²SCAN and HSE06 on the channel's crystal in our DFT code (8 atoms): 8 s on 16 vCPUs (Intel Xeon).", "melt, quench and vibrations of the glass with PET-MAD, 6 runs (94 atoms): 1,290 to 2,328 s each on 4 vCPUs (AMD EPYC, Intel Xeon).", "r²SCAN relaxation of the glass in our DFT code, 6 runs (94 atoms): 141 to 1,200 s each on 16 vCPUs (AMD EPYC, Intel Xeon).", "levels of the glass in our DFT code, once with HSE06 and twice with dielectric-dependent PBE0, 6 runs (94 atoms): 397 to 1,052 s each on 16 vCPUs (AMD EPYC, Intel Xeon).", "melt and quench of the insulator on the channel with PET-MAD, 10 runs (271 atoms): 1,220 to 4,034 s each on 16 vCPUs (AMD EPYC).", "r²SCAN relaxation of the stack in our DFT code, 10 runs (367 atoms): 271 to 783 s each on 16 vCPUs (AMD EPYC, Intel Xeon)."]}